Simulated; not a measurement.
{"formula": "BaTiO3", "space_group": "R3m", "property": "a dopant's or impurity's charge states, levels and formation energy", "of": {"defect": "Ru on Ba's site"}, "series": ["Guests on Ba's site in BaTiO3 (R3m)", "Ru on Ba's site in different crystals"], "results": {"r²SCAN": {"method": {"name": "r²SCAN supercell at one k-point, searched from several starting structures in PBEsol, corrected for its size, and set against HSE06's band edges, with the energies of the states that are stable or nearly so from a larger supercell of 130 atoms", "program": "VASP 6.6.1 for the supercells and the alignment of the band edges, and our DFT code for the host's permittivities, gap in HSE06 and competing phases, with our own scripts for the search, the relaxations and the size correction", "known_error": "As it's run here, against 33 measured levels of 4d and 5d metals on a site (21 in Si or Ge), this method was 0.18 eV off on average, or 14% of the gap (35% at worst), and mostly too high, where guessing mid-gap is 26% off. Any that it didn't find in the gap (5) count as at its edge. That passed our mark. The tests of the method as it's run here weren't blind: the calculation, and our rules for which values count, were refined after results on those cases had been seen, though nothing was fitted to them. Formation energies were checked only for 8 interstitial 3d metals in Si, and were 0.43 eV (16%) from measured ones on average, and mostly too low.", "formation_energies": "They are VASP's, all raised by 0.01 eV, which is our DFT code's difference from it on single points at a charge of +1, each with its own elements. That is because VASP's PAW files here are lighter. At a charge of +6 the shifted energy still lies about 0.41 eV above our DFT code's."}, "values": {"host_band_gap_in_HSE06_eV": 3.96, "stable_charges": null, "transition_levels": [{"charges": "+4/+2", "above_valence_band_eV": 1.5, "below_conduction_band_eV": 2.45}, {"charges": "+2/+1", "above_valence_band_eV": 1.97, "below_conduction_band_eV": 1.99}, {"charges": "+1/0", "above_valence_band_eV": 2.51, "below_conduction_band_eV": 1.45}, {"charges": "0/-1", "above_valence_band_eV": null, "below_conduction_band_eV": null}, {"charges": "-1/-2", "above_valence_band_eV": null, "below_conduction_band_eV": null}, {"charges": "-2/-3", "above_valence_band_eV": null, "below_conduction_band_eV": null}], "formation_energy_with_fermi_level_at_valence_band_top_eV": {"+4": -4.53, "+3": -2.82, "+2": -1.52, "+1": 0.45, "0": 2.96, "-1": null, "-2": null, "-3": null}, "formation_energy_with_fermi_level_in_mid_gap_eV": 2.43, "growth_for_these_energies": {"favours_the_defect": "most", "chemical_potentials_from_elements_at_0_K_eV": {"Ru": 0.0, "Ba": -5.1}, "in_equilibrium_with": ["elemental Ru", "solid RuO₂ from the Materials Project", "solid Ba₄Ti₁₃O₃₀ from the Materials Project"]}, "unpaired_electrons": {"+4": 0, "+2": 2, "+1": 1, "0": 0, "-1": 1, "-2": 0, "-3": 1}, "capture_of_a_carrier": {"charge_before": 2, "captures": "electron", "zero_phonon_line_eV": 1.99, "relaxation_energy_eV": 0.86, "mean_phonon_energy_meV": 58, "huang_rhys_factor": 14.9, "classical_barrier_to_nonradiative_capture_eV": 0.37, "emission_peak_if_radiative_eV": 1.12, "emission_width_at_300_K_eV": 0.59}}, "bader_charges": {"method": "Bader's partition of r²SCAN's density in our DFT code, on VASP's structures and spins, in units of e. They are usually much smaller than formal charges.", "by_the_cell's_charge": {"+6": {"guest": 2.08, "atom_that_it_replaces": 1.58, "nearest_neighbours": [{"element": "O", "count": 6, "mean_charge": -0.94, "in_the_perfect_crystal": -1.29}]}, "+4": {"guest": 2.14, "atom_that_it_replaces": 1.58, "nearest_neighbours": [{"element": "O", "count": 5, "mean_charge": -1.0, "in_the_perfect_crystal": -1.29}]}, "+2": {"guest": 1.77, "atom_that_it_replaces": 1.58, "nearest_neighbours": [{"element": "O", "count": 5, "mean_charge": -1.18, "in_the_perfect_crystal": -1.29}]}, "+1": {"guest": 1.46, "atom_that_it_replaces": 1.58, "nearest_neighbours": [{"element": "O", "count": 5, "mean_charge": -1.21, "in_the_perfect_crystal": -1.29}]}, "0": {"guest": 1.14, "atom_that_it_replaces": 1.58, "nearest_neighbours": [{"element": "O", "count": 5, "mean_charge": -1.24, "in_the_perfect_crystal": -1.29}]}, "−1": {"guest": 0.83, "atom_that_it_replaces": 1.58, "nearest_neighbours": [{"element": "O", "count": 4, "mean_charge": -1.25, "in_the_perfect_crystal": -1.29}]}, "−3": {"guest": 0.54, "atom_that_it_replaces": 1.58, "nearest_neighbours": [{"element": "O", "count": 4, "mean_charge": -1.27, "in_the_perfect_crystal": -1.29}]}}}, "second_code": {"method": "Our DFT code repeated the stable states in r²SCAN as single points on VASP's structures and spins, with its own PAW files and its own energies of the elements. It then searched each for a lower electronic state, with the spin free and the atoms held. The structures, the band edges, any change in a larger supercell and any hydrogen-like estimate are taken from the first calculation, so those aren't checked.", "levels_above_valence_band": {"(+4/+2)": {"VASP_eV": 1.5, "dft_eV": 1.64, "difference_as_percent_of_the_gap": 3.4}, "(+2/+1)": {"VASP_eV": 1.97, "dft_eV": 2.04, "difference_as_percent_of_the_gap": 1.8}, "(+1/0)": {"VASP_eV": 2.51, "dft_eV": 2.65, "difference_as_percent_of_the_gap": 3.4}}, "formation_energy_from_the_elements_in_mid_gap": {"VASP_eV": 7.52, "dft_eV": 7.53, "difference_as_percent": 0.1}, "search_by_charge": {"+6": "It found no state more than 0.05 eV lower.", "+4": "It found no state more than 0.05 eV lower.", "+2": "It found no state more than 0.05 eV lower.", "+1": "It found no state more than 0.05 eV lower.", "0": "It found no state more than 0.05 eV lower.", "−1": "It found no state more than 0.05 eV lower.", "−3": "It found no state more than 0.05 eV lower."}}, "g0w0": {"method": "Our DFT code ran G₀W₀ from r²SCAN, without spin–orbit coupling, on the host's own cell, with a k-mesh of 4×4×4, and on the defect's closed shells, with the supercell's 60 sites and one k-point. A closed shell's quasiparticle gives the level with the atoms held, and our own code corrects that for the cell's size, taking its charge as a point. VASP's energy of the relaxation that follows is added where an electron leaves, and subtracted where one arrives. A level that takes several electrons at once is the mean of its steps. These levels weren't converged in the cell's size or checked against measurements, and a d or f level can depend strongly on the functional from which G₀W₀ starts.", "host's_gap_eV": 4.08, "levels": {"(+1/0)": {"r²SCAN's_level_as_percent_of_HSE06's_gap": 64, "G₀W₀'s_level_above_its_valence_band_eV": 2.56, "as_percent_of_its_gap": 63, "steps": [{"from_charge": 0, "to_charge": 1, "G₀W₀'s_level_with_the_atoms_held_eV": 1.83, "r²SCAN's_relaxation_energy_eV": 0.78, "change_in_a_larger_supercell_eV": -0.05}]}}}}, "HSE06": {"method": {"name": "HSE06 supercell at one k-point, with the atoms relaxed from where r²SCAN left them after a search in PBEsol, and corrected for its size, with r²SCAN's changes of energy in a larger supercell of 130 atoms", "program": "Our DFT code, after the semilocal runs in VASP 6.6.1, with our own scripts for the search, the relaxations and the size correction", "known_error": "As it's run here, against 33 measured levels of 4d and 5d metals on a site (21 in Si or Ge), this method was 0.12 eV off on average, or 10% of the gap (32% at worst), and mostly too high, where guessing mid-gap is 26% off. Any that it didn't find in the gap (6) count as at its edge. That passed our mark. The tests of the method as it's run here weren't blind: the calculation, and our rules for which values count, were refined after results on those cases had been seen, though nothing was fitted to them."}, "values": {"host_band_gap_eV": 4.16, "stable_charges": null, "transition_levels": [{"charges": "+4/+2", "above_valence_band_eV": 1.59, "below_conduction_band_eV": 2.57}, {"charges": "+2/+1", "above_valence_band_eV": 1.87, "below_conduction_band_eV": 2.29}, {"charges": "+1/0", "above_valence_band_eV": 2.62, "below_conduction_band_eV": 1.54}, {"charges": "0/-1", "above_valence_band_eV": null, "below_conduction_band_eV": null}, {"charges": "-1/-3", "above_valence_band_eV": null, "below_conduction_band_eV": null}], "capture_of_a_carrier": {"charge_before": 2, "captures": "electron", "zero_phonon_line_eV": 2.29, "relaxation_energy_eV": 0.97, "mean_phonon_energy_meV": 70, "huang_rhys_factor": 13.8, "classical_barrier_to_nonradiative_capture_eV": 0.44, "emission_peak_if_radiative_eV": 1.32, "emission_width_at_300_K_eV": 0.66}}}, "DD-RSH-CAM": {"method": {"name": "DD-RSH-CAM supercell at one k-point, with the atoms relaxed from where r²SCAN left them after a search in PBEsol, and corrected for its size, with r²SCAN's changes of energy in a larger supercell of 130 atoms", "program": "Our DFT code, after the semilocal runs in VASP 6.6.1, with our own scripts for the search, the relaxations and the size correction", "known_error": "As it's run here, against 31 measured levels of 4d and 5d metals on a site (21 in Si or Ge), this method was 0.17 eV off on average, or 13% of the gap (32% at worst), and mostly too high, where guessing mid-gap is 25% off. Any that it didn't find in the gap (6) count as at its edge. That passed our mark. It gave no value for 2 more. The tests of the method as it's run here weren't blind: the calculation, and our rules for which values count, were refined after results on those cases had been seen, though nothing was fitted to them."}, "values": {"host_band_gap_eV": 5.19, "stable_charges": null, "transition_levels": [{"charges": "+4/+2", "above_valence_band_eV": 1.9, "below_conduction_band_eV": 3.29}, {"charges": "+2/+1", "above_valence_band_eV": 2.33, "below_conduction_band_eV": 2.86}, {"charges": "+1/0", "above_valence_band_eV": 3.15, "below_conduction_band_eV": 2.04}, {"charges": "0/-1", "above_valence_band_eV": null, "below_conduction_band_eV": null}, {"charges": "-1/-3", "above_valence_band_eV": null, "below_conduction_band_eV": null}], "capture_of_a_carrier": {"charge_before": 2, "captures": "electron", "zero_phonon_line_eV": 2.86, "relaxation_energy_eV": 1.06, "mean_phonon_energy_meV": 71, "huang_rhys_factor": 15.0, "classical_barrier_to_nonradiative_capture_eV": 0.76, "emission_peak_if_radiative_eV": 1.8, "emission_width_at_300_K_eV": 0.69}}}}, "formation_energy_from_the_elements_in_mid_gap": {"about": "The guest comes from its element at 0 K, and any atom that it replaces returns to its own, so no compound limits their chemical potentials. The Fermi level is in the middle of HSE06's gap, and each method has its own lowest charge there. The elements have r²SCAN's structures and magnetic orders in each method, but for weak moments and moves worth under 0.05 eV, and any change that r²SCAN found in a larger supercell is added in each. Unless it's noted otherwise, the r²SCAN and rev-vdW-DF2 values are VASP's, shifted by our DFT code's difference from it on single points in r²SCAN. The HSE06 value comes from the same code and supercells as its levels, with no dispersion forces. The rev-vdW-DF2 value comes from single points in VASP on r²SCAN's structures and spins, at each charge within 0.5 eV of the lowest in r²SCAN. HSE06's and rev-vdW-DF2's formation energies haven't been checked against measurements.", "r²SCAN": {"program": "VASP, shifted towards our DFT code", "charge": 1, "energy_eV": 7.53}, "HSE06": {"no_value": "It isn't settled in this method."}, "rev-vdW-DF2": {"program": "VASP, shifted towards our DFT code", "charge": 1, "energy_eV": 7.91}, "agreement": {"on_the_sign": "they agree", "spread_eV": 0.38, "spread_as_percent_of_the_mean_size": 5}}, "explaining_quantities": {"about": "These are for the first supercell, and the charges that came out stable, except those whose energy is only an estimate. Each functional relaxes from the last one's structure, and stops once it's predicted to gain under 8 meV more (16 in r²SCAN, after its first step), so distances may be a few hundredths of an Å off its own minimum, or still the last one's. One k-point can split bonds that should be equal, by as much as 6% for a soft centre in a narrow gap, and so a splitting of that size doesn't show a real distortion. A guest's move off its site may be false too. Orbitals are Kohn–Sham ones at the supercell's one k-point, which misses the band edges, and count from that functional's own valence-band top with no correction for the cell's charge, so they aren't transition levels. The nearest atoms needn't all be bonded.", "host_band_edges_on_r²SCAN's_structure_with_the_mean_potentials_aligned": {"r²SCAN": {"valence_band_top_eV": 0.0, "conduction_band_bottom_eV": 2.83}, "HSE06": {"valence_band_top_eV": -0.73, "conduction_band_bottom_eV": 3.23}}, "host_static_permittivity_in_r²SCAN_principal_values": [23.8, 46.5, 46.5], "r²SCAN": {"moments_and_shares": "within VASP's atomic spheres", "nearest_atoms_of_the_replaced_atom_Å": {"O": [2.79, 2.79, 2.8, 2.84, 2.84, 2.84, 2.84, 2.84, 2.85, 2.91, 2.91, 2.91]}, "by_charge": {"+6": {"is_settled": false, "nearest_atoms_Å": {"O": [1.84, 1.89, 1.9, 1.98, 1.99, 2.19, 2.82, 3.13, 3.17], "Ti": [2.92, 3.21], "Ba": [3.15]}, "guest_off_its_site_Å": 1.12, "largest_move_of_a_host_atom_Å": 2.16, "the_cell's_moment_μB": 0, "highest_filled_orbital": {"eV": 0.09, "percent_on_the_guest": 48}, "lowest_empty_orbital": {"eV": 0.85, "percent_on_the_guest": 53}}, "+4": {"is_settled": false, "nearest_atoms_Å": {"O": [1.62, 1.92, 1.94, 1.94, 1.95, 3.1, 3.12, 3.13, 3.14], "Ba": [3.15], "Ti": [3.15, 3.18]}, "guest_off_its_site_Å": 1.05, "largest_move_of_a_host_atom_Å": 2.36, "the_cell's_moment_μB": 0, "highest_filled_orbital": {"eV": 0.15, "percent_on_the_guest": 65}, "lowest_empty_orbital": {"eV": 2.04, "percent_on_the_guest": 55}}, "+2": {"is_settled": false, "nearest_atoms_Å": {"O": [1.97, 2.0, 2.11, 2.13, 3.2, 3.22, 3.51], "Ti": [2.89, 2.91], "Ba": [3.44, 3.45]}, "guest_off_its_site_Å": 1.01, "largest_move_of_a_host_atom_Å": 0.57, "the_cell's_moment_μB": 2, "moment_on_the_guest_μB": 1.53, "highest_filled_orbital": {"eV": 0.78, "percent_on_the_guest": 74}, "lowest_empty_orbital": {"eV": 1.64, "percent_on_the_guest": 74}}, "+1": {"is_settled": false, "nearest_atoms_Å": {"O": [1.9, 2.14, 2.15, 2.17, 2.17, 3.15, 3.16], "Ti": [2.86, 2.88, 3.52], "Ba": [3.43, 3.44]}, "guest_off_its_site_Å": 1.01, "largest_move_of_a_host_atom_Å": 0.37, "the_cell's_moment_μB": 1, "moment_on_the_guest_μB": 0.88, "highest_filled_orbital": {"eV": 1.12, "percent_on_the_guest": 77}, "lowest_empty_orbital": {"eV": 2.02, "percent_on_the_guest": 83}}, "0": {"is_settled": false, "nearest_atoms_Å": {"O": [1.97, 2.19, 2.2, 2.21, 2.21, 3.2, 3.2], "Ti": [2.76, 2.77, 3.52], "Ba": [3.39, 3.4]}, "guest_off_its_site_Å": 1.06, "largest_move_of_a_host_atom_Å": 0.31, "the_cell's_moment_μB": 0, "highest_filled_orbital": {"eV": 1.68, "percent_on_the_guest": 83}, "lowest_empty_orbital": {"eV": 2.79, "percent_on_the_guest": 2}}, "-1": {"is_settled": false, "nearest_atoms_Å": {"O": [2.02, 2.04, 2.07, 2.11, 3.18, 3.33, 3.4], "Ti": [2.55, 2.92, 3.02, 3.13], "Ba": [2.86]}, "guest_off_its_site_Å": 1.62, "largest_move_of_a_host_atom_Å": 0.44, "the_cell's_moment_μB": 1, "moment_on_the_guest_μB": 1.04, "highest_filled_orbital": {"eV": 2.24, "percent_on_the_guest": 73}, "lowest_empty_orbital": {"eV": 2.92, "percent_on_the_guest": 1}}, "-3": {"is_settled": false, "nearest_atoms_Å": {"O": [2.08, 2.08, 2.1, 2.1, 3.29, 3.4, 3.44], "Ti": [2.58, 2.85, 2.91, 3.01], "Ba": [2.73]}, "guest_off_its_site_Å": 1.74, "largest_move_of_a_host_atom_Å": 0.44, "the_cell's_moment_μB": 1, "moment_on_the_guest_μB": -0.08, "highest_filled_orbital": {"eV": 2.65, "percent_on_the_guest": 1}, "lowest_empty_orbital": {"eV": 2.98, "percent_on_the_guest": 6}}}}, "HSE06": {"moments_and_shares": "Hirshfeld's and Voronoi's, in our DFT code", "nearest_atoms_of_the_replaced_atom_Å": {"O": [2.77, 2.77, 2.77, 2.84, 2.84, 2.84, 2.84, 2.84, 2.85, 2.93, 2.93, 2.94]}, "by_charge": {"+6": {"is_settled": false, "nearest_atoms_Å": {"O": [1.81, 1.86, 1.87, 2.72, 3.14, 3.17], "Ba": [3.09], "Ti": [3.15, 3.18, 3.19]}, "guest_off_its_site_Å": 1.18, "largest_move_of_a_host_atom_Å": 2.16, "the_cell's_moment_μB": 2, "moment_on_the_guest_μB": 1.43, "highest_filled_orbital": {"eV": -0.16, "percent_on_the_guest": 0}, "lowest_empty_orbital": {"eV": 1.79, "percent_on_the_guest": 52}}, "+4": {"is_settled": false, "nearest_atoms_Å": {"O": [1.6, 1.9, 1.92, 3.14, 3.15, 3.16, 3.18], "Ba": [3.15], "Ti": [3.15, 3.19]}, "guest_off_its_site_Å": 1.07, "largest_move_of_a_host_atom_Å": 2.42, "the_cell's_moment_μB": 0, "highest_filled_orbital": {"eV": -0.05, "percent_on_the_guest": 22}, "lowest_empty_orbital": {"eV": 3.48, "percent_on_the_guest": 45}}, "+2": {"is_settled": false, "nearest_atoms_Å": {"O": [1.93, 1.98, 2.06, 2.1, 3.23, 3.28], "Ti": [2.9, 2.91, 3.52], "Ba": [3.45, 3.45]}, "guest_off_its_site_Å": 1.01, "largest_move_of_a_host_atom_Å": 0.61, "the_cell's_moment_μB": 2, "moment_on_the_guest_μB": 1.51, "highest_filled_orbital": {"eV": 0.56, "percent_on_the_guest": 60}, "lowest_empty_orbital": {"eV": 3.11, "percent_on_the_guest": 64}}, "+1": {"is_settled": false, "nearest_atoms_Å": {"O": [2.12, 2.13, 2.14, 2.15, 3.19, 3.19], "Ti": [2.88, 2.89, 3.5], "Ba": [3.43, 3.46]}, "guest_off_its_site_Å": 1.0, "largest_move_of_a_host_atom_Å": 0.4, "the_cell's_moment_μB": 1, "moment_on_the_guest_μB": 0.86, "highest_filled_orbital": {"eV": 1.02, "percent_on_the_guest": 65}, "lowest_empty_orbital": {"eV": 3.61, "percent_on_the_guest": 74}}, "0": {"is_settled": false, "nearest_atoms_Å": {"O": [1.97, 2.17, 2.18, 2.19, 2.21, 3.22, 3.23], "Ti": [2.8, 2.81, 3.49], "Ba": [3.39, 3.41]}, "guest_off_its_site_Å": 1.04, "largest_move_of_a_host_atom_Å": 0.34, "the_cell's_moment_μB": 0, "highest_filled_orbital": {"eV": 1.71, "percent_on_the_guest": 74}, "lowest_empty_orbital": {"eV": 4.22, "percent_on_the_guest": 2}}, "-1": {"is_settled": false, "nearest_atoms_Å": {"O": [2.02, 2.04, 2.08, 2.12, 3.22, 3.37, 3.44], "Ti": [2.51, 2.91, 3.04, 3.12], "Ba": [2.82]}, "guest_off_its_site_Å": 1.66, "largest_move_of_a_host_atom_Å": 0.45, "the_cell's_moment_μB": 1, "moment_on_the_guest_μB": 0.95, "highest_filled_orbital": {"eV": 2.25, "percent_on_the_guest": 70}, "lowest_empty_orbital": {"eV": 4.4, "percent_on_the_guest": 2}}, "-3": {"is_settled": false, "nearest_atoms_Å": {"O": [2.07, 2.07, 2.1, 2.11, 3.3, 3.44, 3.44], "Ti": [2.47, 2.81, 2.96, 3.05], "Ba": [2.71]}, "guest_off_its_site_Å": 1.81, "largest_move_of_a_host_atom_Å": 0.48, "the_cell's_moment_μB": 1, "moment_on_the_guest_μB": -0.01, "highest_filled_orbital": {"eV": 2.72, "percent_on_the_guest": 75}, "lowest_empty_orbital": {"eV": 4.42, "percent_on_the_guest": 1}}}}, "DD-RSH-CAM": {"moments_and_shares": "Hirshfeld's and Voronoi's, in our DFT code", "nearest_atoms_of_the_replaced_atom_Å": {"O": [2.77, 2.77, 2.77, 2.84, 2.84, 2.84, 2.84, 2.84, 2.85, 2.94, 2.94, 2.94]}, "by_charge": {"+6": {"is_settled": false, "nearest_atoms_Å": {"O": [1.85, 1.87, 1.89, 1.9, 1.92, 2.72, 3.16, 3.17], "Ba": [3.05], "Ti": [3.13, 3.14, 3.15]}, "guest_off_its_site_Å": 1.26, "largest_move_of_a_host_atom_Å": 2.08, "the_cell's_moment_μB": 2, "moment_on_the_guest_μB": 2.04, "highest_filled_orbital": {"eV": -0.17, "percent_on_the_guest": 0}, "lowest_empty_orbital": {"eV": 3.14, "percent_on_the_guest": 58}}, "+4": {"is_settled": false, "nearest_atoms_Å": {"O": [1.58, 1.89, 1.9, 1.9, 1.9, 3.14, 3.17, 3.17], "Ba": [3.14], "Ti": [3.15, 3.19, 3.19]}, "guest_off_its_site_Å": 1.08, "largest_move_of_a_host_atom_Å": 2.45, "the_cell's_moment_μB": 0, "highest_filled_orbital": {"eV": -0.09, "percent_on_the_guest": 1}, "lowest_empty_orbital": {"eV": 4.44, "percent_on_the_guest": 45}}, "+2": {"is_settled": false, "nearest_atoms_Å": {"O": [1.92, 1.97, 2.05, 2.1, 3.23, 3.28], "Ti": [2.9, 2.91, 3.51], "Ba": [3.46, 3.46]}, "guest_off_its_site_Å": 1.01, "largest_move_of_a_host_atom_Å": 0.61, "the_cell's_moment_μB": 2, "moment_on_the_guest_μB": 1.61, "highest_filled_orbital": {"eV": 0.36, "percent_on_the_guest": 56}, "lowest_empty_orbital": {"eV": 4.16, "percent_on_the_guest": 66}}, "+1": {"is_settled": false, "nearest_atoms_Å": {"O": [2.12, 2.12, 2.13, 2.14, 3.18, 3.2], "Ti": [2.89, 2.91, 3.48], "Ba": [3.45, 3.47]}, "guest_off_its_site_Å": 0.99, "largest_move_of_a_host_atom_Å": 0.42, "the_cell's_moment_μB": 1, "moment_on_the_guest_μB": 0.9, "highest_filled_orbital": {"eV": 0.87, "percent_on_the_guest": 62}, "lowest_empty_orbital": {"eV": 4.79, "percent_on_the_guest": 74}}, "0": {"is_settled": false, "nearest_atoms_Å": {"O": [1.97, 2.19, 2.19, 2.2, 2.21, 3.2, 3.21], "Ti": [2.83, 2.84, 3.46], "Ba": [3.42, 3.44]}, "guest_off_its_site_Å": 1.01, "largest_move_of_a_host_atom_Å": 0.35, "the_cell's_moment_μB": 0, "highest_filled_orbital": {"eV": 1.62, "percent_on_the_guest": 74}, "lowest_empty_orbital": {"eV": 5.31, "percent_on_the_guest": 2}}, "-1": {"is_settled": false, "nearest_atoms_Å": {"O": [2.02, 2.04, 2.07, 2.12, 3.23, 3.37, 3.41], "Ti": [2.51, 2.92, 3.03, 3.11], "Ba": [2.83]}, "guest_off_its_site_Å": 1.65, "largest_move_of_a_host_atom_Å": 0.46, "the_cell's_moment_μB": 1, "moment_on_the_guest_μB": 1.02, "highest_filled_orbital": {"eV": 2.43, "percent_on_the_guest": 71}, "lowest_empty_orbital": {"eV": 5.43, "percent_on_the_guest": 1}}, "-3": {"is_settled": false, "nearest_atoms_Å": {"O": [2.06, 2.07, 2.11, 2.12, 3.29, 3.42, 3.45], "Ti": [2.45, 2.79, 2.98, 3.04], "Ba": [2.71]}, "guest_off_its_site_Å": 1.81, "largest_move_of_a_host_atom_Å": 0.49, "the_cell's_moment_μB": 1, "moment_on_the_guest_μB": -0.01, "highest_filled_orbital": {"eV": 3.04, "percent_on_the_guest": 76}, "lowest_empty_orbital": {"eV": 5.45, "percent_on_the_guest": 1}}}}}, "structure": {"host": {"relaxed_in": "r²SCAN", "relaxed_by": "our DFT code", "cell": {"a": 5.68, "c": 6.994}, "sites": [["Ba", "3a", 0, 0, 0], ["Ti", "3a", 0, 0, 0.4865], ["O", "9b", 0.1634, 0.8366, 0.3496]], "starting_structure": "a measured one from the Crystallography Open Database"}, "defect_in_r²SCAN": {"supercell_vectors_Å": [[-5.68, 6.558, -4.663], [2.84, 8.198, 4.663], [5.68, 6.558, -4.663]], "the_16_nearest_atoms_from_the_guest_by_charge_Å": {"+6, not settled": [["O", -1.03, -1.3, 0.8], ["O", 1.01, -0.07, -1.59], ["O", 1.03, 1.48, 0.61], ["O", -1.37, 1.29, 0.61], ["O", -1.38, -0.08, -1.44], ["O", 1.94, -0.82, 0.57], ["O", -2.47, -1.17, 0.71], ["Ti", 2.77, 0.75, -0.53], ["O", -0.26, 0.65, 3.05], ["Ba", -0.34, 2.55, -1.81], ["O", -0.24, -2.71, -1.63], ["Ti", -0.28, -0.9, -3.07], ["Ti", -0.29, 2.58, 1.89], ["Ti", -3.12, 0.85, -0.6], ["O", 1.15, -1.81, 3.03], ["O", 1.14, -3.46, 0.7]], "+4, not settled": [["O", -0.09, -1.37, 0.86], ["O", -1.25, -0.06, -1.46], ["O", 1.25, -0.08, -1.47], ["O", -1.23, 1.38, 0.6], ["O", 1.27, 1.36, 0.57], ["O", 2.88, -0.94, 0.66], ["O", -2.89, -0.94, 0.7], ["O", -0.01, -2.66, -1.66], ["O", 0.0, 0.73, 3.05], ["Ba", -0.04, 2.58, -1.81], ["Ti", -2.98, 0.84, -0.6], ["Ti", 0.01, -0.91, -3.04], ["Ti", 3.0, 0.87, -0.61], ["Ti", 0.0, 2.58, 1.89], ["O", 1.44, -1.73, 3.0], ["O", 1.47, -3.42, 0.62]], "+2, not settled": [["O", -0.95, 0.56, -1.56], ["O", -1.78, -0.4, 0.74], ["O", 1.63, 0.53, -1.03], ["O", 0.36, -1.72, -1.16], ["O", -0.62, 1.9, 0.74], ["Ti", -2.47, 1.45, -0.4], ["Ti", 0.47, -0.31, -2.85], ["O", -0.89, -2.91, 0.97], ["O", 2.06, 2.26, 0.99], ["Ba", 0.5, 3.04, -1.54], ["Ba", -2.37, -1.98, -1.53], ["O", 1.96, -2.77, 0.9], ["O", 3.4, -0.29, 0.92], ["Ti", 0.64, 2.94, 1.91], ["Ti", 0.39, -3.54, -0.2], ["O", 0.54, 1.34, 3.27]], "+1, not settled": [["O", 0.96, 0.56, -1.54], ["O", -0.4, -1.74, -1.18], ["O", -1.72, 0.54, -1.17], ["O", 1.99, -0.37, 0.77], ["O", 0.67, 1.91, 0.78], ["Ti", -0.51, -0.32, -2.8], ["Ti", 2.48, 1.42, -0.37], ["O", -2.02, 2.21, 0.98], ["O", 0.93, -2.86, 0.96], ["Ba", 2.36, -1.96, -1.53], ["Ba", -0.51, 3.03, -1.54], ["Ti", -0.6, 2.92, 1.88], ["O", -3.39, -0.33, 0.92], ["Ti", 2.24, -1.98, 1.88], ["O", -1.98, -2.78, 0.91], ["O", 0.89, -1.13, 3.26]], "0, not settled": [["O", 0.98, 0.57, -1.61], ["O", -1.78, 0.53, -1.17], ["O", -0.43, -1.8, -1.2], ["O", 2.01, -0.39, 0.82], ["O", 0.66, 1.95, 0.82], ["Ti", 2.37, 1.37, -0.36], ["Ti", -0.52, -0.35, -2.7], ["O", 0.9, -2.91, 0.98], ["O", -2.07, 2.22, 1.01], ["Ba", 2.31, -1.98, -1.49], ["Ba", -0.55, 3.0, -1.51], ["Ti", -0.64, 2.89, 1.91], ["Ti", 2.19, -2.0, 1.92], ["O", -2.01, -2.81, 0.93], ["O", -3.43, -0.35, 0.96], ["O", 0.85, -1.15, 3.29]], "-1, not settled": [["O", -1.17, 0.82, 1.43], ["O", 1.67, -0.73, -0.93], ["O", 0.34, 1.7, -1.14], ["O", 0.28, -1.6, 1.35], ["Ti", -0.9, 2.38, 0.22], ["Ba", 2.12, 1.01, 1.64], ["Ti", -0.95, -0.81, 2.64], ["Ti", 1.93, 0.92, -2.14], ["Ti", 1.93, -2.46, 0.28], ["O", -2.5, 1.72, -0.95], ["O", -2.52, -1.65, 1.43], ["O", 0.43, 0.03, -3.38], ["O", 0.41, -3.28, -0.94], ["O", 0.38, 3.21, 1.33], ["O", 0.37, 0.01, 3.69], ["O", 3.19, 1.67, -0.94]], "-3, not settled": [["O", 0.22, 1.7, -1.17], ["O", -1.33, 0.84, 1.37], ["O", 0.2, -1.66, 1.27], ["O", 1.61, -0.83, -1.06], ["Ti", -1.03, 2.36, 0.18], ["Ba", 2.0, 1.0, 1.56], ["Ti", -1.09, -0.77, 2.52], ["Ti", 1.74, 0.86, -2.17], ["Ti", 1.75, -2.44, 0.18], ["O", -2.61, 1.72, -1.02], ["O", -2.62, -1.67, 1.37], ["O", 0.3, 0.03, -3.43], ["O", 0.3, -3.31, -1.02], ["O", 0.29, 3.23, 1.31], ["O", 0.27, 0.01, 3.61], ["O", 3.07, 1.63, -1.02]]}}}, "notes": {"on all the methods": ["Charges from +6 to −4 were calculated, in a supercell of 60 atoms whose images lie 9.8 Å apart. There, at one mean-value k-point, away from Γ, VASP relaxed 234 defect structures with PBEsol, and then, with r²SCAN, the best at each charge that the defect held. A relaxation stops, often at its first step in the second functional, once it is predicted to gain under 4 meV more in the first or 8 meV in the second (16 after its first step), and that gain is counted. One that runs out of steps may have up to 50 meV left. The size correction (after Kumagai and Oba) uses a static permittivity of 24 to 47 by axis. Of the structures in PBEsol, 120 began from random distortions, at charges of +6, +5, +4, +3, +2, +1, 0, −1, −2 and −3, and 37 of these came to no usable end. Where PBEsol left other forms near the best there, the lowest few were relaxed in r²SCAN too. Last, nine in PBEsol began from the best structure of a nearby charge. That stage, with its finds carried to nearby charges, lowered the first supercell's own state by 0.46 eV at +6, 0.30 eV at +5 and 0.21 eV at +4. Since the first supercell's size can decide between close structures, four more of them, at charges of +6 and +4, were relaxed in r²SCAN in a larger one too. So were two that came of relaxing a winner's structure at a nearby charge in the first supercell, at charges of +5 and +4. For the charge +6 such a structure lies 0.63 eV (16% of HSE06's gap) below the earlier choice there, and 0.32 eV above it in the first supercell. It takes that one's place in both cells. For the charge +4 such a structure lies 0.25 eV (6% of HSE06's gap) below the earlier choice there, and about level with it in the first supercell. It began from a structure that had won at +6, and takes the earlier one's place in both cells. Of those, two gave no usable comparison. A structure that was replaced didn't go on to the hybrids, in which it could be the lower. Its best at −4 was so far from stable in PBEsol that it was taken no further.", "An electron that might trap itself beside it wasn't sought.", "Only the nearest neighbours are listed, so longer bonds may be left out.", "Every value leaves out spin–orbit coupling, which in r²SCAN hardly changes the host's gap.", "The host was relaxed with its symmetry kept. On a coarser k-mesh that both codes took, VASP's gap with the supercell's PAW files differs from our DFT code's in HSE06 by −0.079 eV (−2.0%), and in DD-RSH-CAM by −0.089 eV (−1.8%). The conduction-band bottom is set by our DFT code's gap, so depths below it from VASP's cells would change by as much against VASP's own.", "DD-RSH-CAM's share of exact exchange comes from the electronic permittivity in r²SCAN, and wasn't made self-consistent. Fitted to the screening in the random-phase approximation on r²SCAN's bands, its inverse range is 1.46 Å⁻¹.", "The search can still miss a lower structure. In 91 settled defects of a random sample, twelve further random starting structures at each charge that they held lowered the least energy at some Fermi level by over 0.1 eV in 11, in r²SCAN's first supercell. The median of those falls was 0.4 eV (17% of the gap), and the largest 1.9 eV. Counting unstable charges too, 27 of 424 states fell by over 0.1 eV. This record's values include no such further random structures.", "At a charge of +6, +5 and +4, the stage with random starts replaced the search's earlier state, for a gain of under 0.5 eV. That earlier state may not have gone on to any larger supercell or hybrid, where it could be the lower. ", "To scale any error here, 0.1 eV is 2.5% of this crystal's gap in HSE06. The tests and other runs of ours that the methods' notes cite mostly used earlier builds of the programs."], "on r²SCAN": ["Aligned by the mean electrostatic potential, HSE06's valence-band top lies 0.73 eV below r²SCAN's, and its conduction-band bottom 0.41 eV above r²SCAN's, whose gap is 2.83 eV with the supercell's settings. Unless it is said below, a deep level stays put while those edges move, so its depth changes by that edge's shift.", "With r²SCAN, VASP also relaxed the states that are stable or nearly so in a larger supercell, of 130 atoms whose images lie 12.7 Å apart, and corrected them likewise. That changed their energies by +0.02 eV at +6, +0.21 eV at +4, +0.05 eV at +3, +0.05 eV at +2, 0.00 eV at +1, −0.04 eV at 0, +0.20 eV at −2 and −0.07 eV at −3. One more state was run in that cell, but at a charge of −1, a carrier that was held in the first cell didn't stay localised there by our test, which can be too strict, so its energy is less sure. One more state was run in that cell, but at a charge of +5, a carrier that was held in the first cell didn't stay localised there by our test, which can be too strict, so its energy is less sure. The results include those changes, while the structures and the relaxation that follows a capture are the first cell's. Any other charge takes the change of the nearest one that was repeated, or of that one's earlier structure where the larger cell chose another. Counting from the valence-band top, and with the structures that the larger cell chose, the first cell alone gave (+5/+4) at 0.30 eV; (+4/+2) at 1.58 eV; (+2/+1) at 2.02 eV; (+1/0) at 2.56 eV; (0/−1) at 3.21 eV; (−1/−2) at 3.61 eV. Not all of that is settled. A still larger cell might move (0/−1) by up to as much again, either way.", "The level (+4/+2) takes more than one electron at once (negative U), and there the charge +3 lies 0.21 eV higher. At a charge of −3 the electron has a wide orbital made of the band's own states, so that electron's energy is counted from the conduction-band bottom, and moves with it from r²SCAN to HSE06.", "At a charge of 0, it has 5 O at 1.97 to 2.21 Å, where Ba had 12 O at 2.78 to 2.93 Å (of which 7 O are now 3.20 to 3.98 Å away), and lies 1.1 Å off the site. At a charge of −1, with one unpaired electron and 77% of the atoms' spin on one Ru, it has 4 O at 2.02 to 2.11 Å, where Ba had 12 O at 2.78 to 2.93 Å (of which 8 O are now 3.18 to 4.22 Å away), and lies 1.6 Å off the site. At a charge of +1, with one unpaired electron and 88% of the atoms' spin on one Ru, it has 5 O at 1.90 to 2.17 Å, where Ba had 12 O at 2.78 to 2.93 Å (of which 7 O are now 3.15 to 3.93 Å away), and lies 1.0 Å off the site. At a charge of −3, with one unpaired electron and 53% of the atoms' spin on four Ti, it has 4 O at 2.08 to 2.10 Å, where Ba had 12 O at 2.78 to 2.93 Å (of which 8 O are now 3.29 to 4.32 Å away), and lies 1.7 Å off the site.", "At a charge of +2 the defect can capture an electron from the conduction-band bottom, which frees 1.99 eV. The atoms then move, by 3.0 amu^½ Å in mass-weighted distance, and give 0.86 eV to phonons, so the emission peaks at 1.12 eV. Of that relaxation, 0.31 eV is the correction for the cell's size, mostly for the ions' polarisation beyond it. The motion and its forces are only those within the cell. By the forces that set off that motion, the phonons' mean energy is 58 meV, and so the Huang–Rhys factor is 15. That makes the band 0.53 eV wide at half its height in the cold, and 0.59 eV at 300 K. The two states' parabolas cross 0.37 eV up, which is the classical barrier to capture without light. Any error in HSE06's gap passes into these energies. Stiff modes rule the phonons' mean energy, so the Huang–Rhys factor is a lower bound. This isn't the light of a transition within Ru's own d or f shells, which wasn't calculated. The electron is taken from its band's edge, though by this method it first traps itself in this crystal, by 0.26 eV, which would lower the zero-phonon line by as much. In our tests of an earlier version of this method in GaN, emission peaks were 0.15 to 0.9 eV too low, or 4 to 26% of its gap.", "Where Ru has a partly filled d or f shell, its levels are less sure, since r²SCAN misplaces such a shell. The spin isn't settled, since in the first supercell, with two unpaired electrons the charge of +6 lies only about 0.03 eV higher than with none. At a charge of +6 the correction for the cell's size is 1.1 eV. It takes the charge as a point, and hasn't been tested here at so high a charge, so what rests on that state is less sure than usual. The search stops at a charge of +6, though the defect may have more electrons to lose. So a level may be missing, and the formation energy too high where the Fermi level is low.", "At a charge of −1 the larger supercell gave no usable energy for its lowest state, so that charge's energy and levels aren't settled. The charge −2 may be stable, since it gives way only to a state with a further electron in a wide orbital, which so small a cell favours. So its energy and levels aren't settled. At a charge of +6, some of the holes are in a bond between the host's own O atoms. In r²SCAN the lowest such bond that we found in the perfect crystal, calculated likewise, has its own level (+2/0) 0.36 eV above the valence-band top. The defect's state in r²SCAN lies 0.24 eV higher than it would with such holes in such bonds far away, so they are taken as the host's, and that method counts no charge from +6 up. Whether a charge more positive than +4 is stable isn't known, since that turns on an energy that this method can't give.", "These numbers aren't settled, and are only for information. The charges that came out stable are +6, +4, +2, +1, 0, −1 and −3. With the Fermi level at the valence-band top, the formation energy came out at −5.01 eV at a charge of +6, −4.32 eV at +5, 6.29 eV at −1, 10.03 eV at −2 and 13.73 eV at −3. Counted from the valence-band top, the runs put the level (+6/+4) at 0.24 eV, the level (0/−1) at 3.33 eV and the level (−1/−3) at 3.72 eV.", "O₂ is taken as no richer than at 1000 K and 1 bar, and all else is at 0 K. With the Fermi level less than 1.13 eV above the valence-band top its energy is below zero, so it would form until it had pushed the Fermi level back.", "The energy at a charge of −3 and the levels beside it aren't settled, since they turn on whether one of its orbitals shifts with a band edge from r²SCAN to HSE06. Its structure at a charge of +4 and −2 isn't described here, and may differ by bonds that are broken or made. In such a compound of Ti, HSE06's gap may be too wide as well as too narrow, and the levels' depths err with it. The edges' error also passes into the formation energies of charged states, and of those with a shallow or localised carrier.", "The chemical potentials rest on energies at 0 K in r²SCAN, by our DFT code, of the elements, the host and any competing phases, each relaxed within its symmetry and searched for lower magnetic states in small cells. Those phases were picked from lists of known and predicted crystals by earlier calculations and learned potentials' estimates, so one may have been missed. Unmeasured cells that seem to be only the host with a little of the guest weren't counted."], "on HSE06": ["Our DFT code then relaxed the perfect cell and twelve of the defect's structures in HSE06, on the same lattice. The perfect cell's atoms moved by up to 0.04 Å, which gained 0.23 eV, and the defect's structures were given the same moves beforehand. The valence-band top and the gap of 4.16 eV are HSE06's by our DFT code for the crystal's own cell, whose atoms were relaxed likewise, but on a k-mesh and with its symmetry kept. That widened the gap by 0.20 eV.", "The study in r²SCAN has these doubts. At a charge of −1 the larger supercell gave no usable energy for its lowest state, so that charge's energy and levels aren't settled. The charge −2 may be stable, since it gives way only to a state with a further electron in a wide orbital, which so small a cell favours. So its energy and levels aren't settled. At a charge of +6, some of the holes are in a bond between the host's own O atoms. In r²SCAN the lowest such bond that we found in the perfect crystal, calculated likewise, has its own level (+2/0) 0.36 eV above the valence-band top. The defect's state in r²SCAN lies 0.24 eV higher than it would with such holes in such bonds far away, so they are taken as the host's, and that method counts no charge from +6 up. Whether a charge more positive than +4 is stable isn't known, since that turns on an energy that this method can't give. The hybrid started only from its structures, so a level beside a charge of −1 isn't settled here either.", "At a charge of +6, some of the holes are in a bond between the host's own O atoms. In HSE06 the lowest such bond that we found in the perfect crystal, calculated likewise, has its own level (+2/0) 0.62 eV above the valence-band top. The defect's state in HSE06 lies 0.93 eV higher than it would with such holes in such bonds far away, so they are taken as the host's, and that method counts no charge from +6 up. Whether a charge more positive than +4 is stable isn't known.", "At each structure's end our DFT code searched for a lower electronic state, with the net spin free. The atoms were held in that search, so it can miss a state that is lower only once they have moved. For the states that count it found none more than 0.03 eV lower.", "With r²SCAN, VASP also relaxed the states that are stable or nearly so in a larger supercell, of 130 atoms whose images lie 12.7 Å apart, and corrected them likewise. That changed their energies by +0.02 eV at +6, +0.21 eV at +4, +0.05 eV at +3, +0.05 eV at +2, 0.00 eV at +1, −0.04 eV at 0, +0.20 eV at −2 and −0.07 eV at −3. One more state was run in that cell, but at a charge of −1, a carrier that was held in the first cell didn't stay localised there by our test, which can be too strict, so its energy is less sure. One more state was run in that cell, but at a charge of +5, a carrier that was held in the first cell didn't stay localised there by our test, which can be too strict, so its energy is less sure. HSE06 wasn't run in that cell, and its energies at those charges are given the same changes. A still larger cell might move a level by up to as much again, either way. Any other charge takes the change of the nearest one that was repeated, or of that one's earlier structure where the larger cell chose another.", "As the Fermi level rises through the gap, the defect's charge seems to go from +6 to +4, then +2, then +1, then 0, then −1, then −3. (+6/+4) isn't settled, and came out 0.15 eV above the valence-band top and 4.01 eV below the conduction-band bottom. It takes more than one electron at once (negative U), and there the charge +5 lies 0.68 eV higher. (+4/+2) lies 1.59 eV above the valence-band top and 2.57 eV below the conduction-band bottom. It takes more than one electron at once (negative U), and there the charge +3 lies 0.40 eV higher. (+2/+1) lies 1.87 eV above the valence-band top and 2.29 eV below the conduction-band bottom. (+1/0) lies 2.62 eV above the valence-band top and 1.54 eV below the conduction-band bottom. (0/−1) isn't settled, and came out 3.33 eV above the valence-band top and 0.83 eV below the conduction-band bottom. (−1/−3) isn't settled, and came out 3.70 eV above the valence-band top and 0.45 eV below the conduction-band bottom. It takes more than one electron at once (negative U), and there the charge −2 lies 0.28 eV higher.", "Counting from the valence-band top, the study from r²SCAN's energies, in HSE06's gap of 3.96 eV on r²SCAN's structure, has (+6/+4) at 0.24 eV; (+4/+2) at 1.51 eV; (+2/+1) at 1.97 eV; (+1/0) at 2.51 eV; (0/−1) at 3.33 eV; (−1/−3) at 3.72 eV. Not all of that study's levels are settled.", "At a charge of 0, it has 5 O at 1.97 to 2.21 Å, where Ba had 12 O at 2.75 to 2.95 Å (of which 7 O are now 3.22 to 3.98 Å away), and lies 1.0 Å off the site. At a charge of −1, with one unpaired electron and 79% of the atoms' spin on one Ru, it has 4 O at 2.02 to 2.12 Å, where Ba had 12 O at 2.75 to 2.95 Å (of which 8 O are now 3.22 to 4.24 Å away), and lies 1.7 Å off the site. At a charge of −3, with one unpaired electron and 76% of the atoms' spin on one Ti, it has 4 O at 2.07 to 2.11 Å and 1 Ti at 2.47 Å, where Ba had 12 O at 2.75 to 2.95 Å (of which 8 O are now 3.30 to 4.40 Å away), and lies 1.8 Å off the site.", "The defect's own relaxation in HSE06 gained 0.37 eV at +6, 0.38 eV at +5, 0.29 eV at +4, 0.24 eV at +3, 0.18 eV at +2, 0.09 eV at +1, 0.08 eV at 0, 0.39 eV at −1, 0.38 eV at −2 and 0.67 eV at −3.", "At a charge of +2 the defect can capture an electron from the conduction-band bottom, which frees 2.29 eV. The atoms then move, by 3.7 amu^½ Å in mass-weighted distance, and give 0.97 eV to phonons, so the emission peaks at 1.32 eV. Of that relaxation, 0.34 eV is the correction for the cell's size, mostly for the ions' polarisation beyond it. The motion and its forces are only those within the cell. By the forces that set off that motion, the phonons' mean energy is 70 meV, and so the Huang–Rhys factor is 14. That makes the band 0.62 eV wide at half its height in the cold, and 0.66 eV at 300 K. The two states' parabolas cross 0.44 eV up, which is the classical barrier to capture without light. Any error in HSE06's gap passes into these energies. The two charges' structures weren't found in matching places and orientations, and copies that are alike in the crystal can differ in energy in this supercell at its one k-point. So the final state was relaxed again from its copy nearest the initial structure, and ended 0.09 eV higher. The forces lead towards that copy, so the relaxation and distance above are to it. Stiff modes rule the phonons' mean energy, so the Huang–Rhys factor is a lower bound. This isn't the light of a transition within Ru's own d or f shells, which wasn't calculated. This hybrid's light, as it's calculated here, wasn't checked against measurement.", "Where Ru has a partly filled d or f shell, its levels are less sure, since its starting structures and spins come from semilocal functionals, and a hybrid too can misplace such a shell. That near the valence-band top, and at so high a charge, (+6/+4) may not lie in the gap at all, given the error of the correction for the cell's size. At a charge of +6 the correction for the cell's size is 0.2 eV. It takes the charge as a point, and hasn't been tested here at so high a charge, so what rests on that state is less sure than usual. The search stops at a charge of +6, though the defect may have more electrons to lose. So a level may be missing where the Fermi level is low.", "In such a compound of Ti, HSE06's gap may be too wide as well as too narrow, and the levels' depths err with it."], "on DD-RSH-CAM": ["Our DFT code then relaxed the perfect cell and twelve of the defect's structures in DD-RSH-CAM, on the same lattice. The perfect cell's atoms moved by up to 0.04 Å, which gained 0.33 eV, and the defect's structures were given the same moves beforehand. The valence-band top and the gap of 5.19 eV are DD-RSH-CAM's by our DFT code for the crystal's own cell, whose atoms were relaxed likewise, but on a k-mesh and with its symmetry kept. That widened the gap by 0.26 eV. DD-RSH-CAM's share of exact exchange falls from 100% at short range to 19% at long range, which is the inverse of the crystal's electronic permittivity, and is half way between at 0.3 Å. Where a band edge is made of d levels whose shell isn't full, DD-RSH-CAM's gap can be far too wide: by 1 to 3 eV in the monoxides from MnO to NiO (Liu et al., 2020, J. Phys.: Condens. Matter 32, 015502). In our tests it is 0.7 eV too wide in TiO₂, whose shell is empty, and in LiCoO₂, whose cobalt has no moment, it is 6.5 eV where HSE06 gives 4.2.", "The study in r²SCAN has these doubts. At a charge of −1 the larger supercell gave no usable energy for its lowest state, so that charge's energy and levels aren't settled. The charge −2 may be stable, since it gives way only to a state with a further electron in a wide orbital, which so small a cell favours. So its energy and levels aren't settled. At a charge of +6, some of the holes are in a bond between the host's own O atoms. In r²SCAN the lowest such bond that we found in the perfect crystal, calculated likewise, has its own level (+2/0) 0.36 eV above the valence-band top. The defect's state in r²SCAN lies 0.24 eV higher than it would with such holes in such bonds far away, so they are taken as the host's, and that method counts no charge from +6 up. Whether a charge more positive than +4 is stable isn't known, since that turns on an energy that this method can't give. The hybrid started only from its structures, so a level beside a charge of −1 isn't settled here either.", "At a charge of +6, some of the holes are in a bond between the host's own O atoms. In DD-RSH-CAM the lowest such bond that we found in the perfect crystal, calculated likewise, has its own level (+2/0) 1.25 eV above the valence-band top. The defect's state in DD-RSH-CAM lies 0.91 eV higher than it would with such holes in such bonds far away, so they are taken as the host's, and that method counts no charge from +6 up. Whether a charge more positive than +4 is stable isn't known.", "At each structure's end our DFT code searched for a lower electronic state, with the net spin free. The atoms were held in that search, so it can miss a state that is lower only once they have moved. For the states that count it found none more than 0.03 eV lower.", "With r²SCAN, VASP also relaxed the states that are stable or nearly so in a larger supercell, of 130 atoms whose images lie 12.7 Å apart, and corrected them likewise. That changed their energies by +0.02 eV at +6, +0.21 eV at +4, +0.05 eV at +3, +0.05 eV at +2, 0.00 eV at +1, −0.04 eV at 0, +0.20 eV at −2 and −0.07 eV at −3. One more state was run in that cell, but at a charge of −1, a carrier that was held in the first cell didn't stay localised there by our test, which can be too strict, so its energy is less sure. One more state was run in that cell, but at a charge of +5, a carrier that was held in the first cell didn't stay localised there by our test, which can be too strict, so its energy is less sure. DD-RSH-CAM wasn't run in that cell, and its energies at those charges are given the same changes. A still larger cell might move a level by up to as much again, either way. Any other charge takes the change of the nearest one that was repeated, or of that one's earlier structure where the larger cell chose another.", "As the Fermi level rises through the gap, the defect's charge seems to go from +6 to +4, then +2, then +1, then 0, then −1, then −3. (+6/+4) isn't settled, and came out 0.80 eV above the valence-band top and 4.39 eV below the conduction-band bottom. It takes more than one electron at once (negative U), and there the charge +5 lies 1.07 eV higher. (+4/+2) lies 1.90 eV above the valence-band top and 3.29 eV below the conduction-band bottom. It takes more than one electron at once (negative U), and there the charge +3 lies 0.26 eV higher. (+2/+1) lies 2.33 eV above the valence-band top and 2.86 eV below the conduction-band bottom. (+1/0) lies 3.15 eV above the valence-band top and 2.04 eV below the conduction-band bottom. (0/−1) isn't settled, and came out 4.03 eV above the valence-band top and 1.16 eV below the conduction-band bottom. (−1/−3) isn't settled, and came out 4.27 eV above the valence-band top and 0.92 eV below the conduction-band bottom. It takes more than one electron at once (negative U), and there the charge −2 lies 0.54 eV higher.", "Counting from the valence-band top, the study from r²SCAN's energies, in HSE06's gap of 4.0 eV, has (+6/+4) at 0.24 eV; (+4/+2) at 1.51 eV; (+2/+1) at 1.97 eV; (+1/0) at 2.51 eV; (0/−1) at 3.33 eV; (−1/−3) at 3.72 eV. That puts (+6/+4) 3.72 eV, (+4/+2) 2.45 eV, (+2/+1) 1.99 eV, (+1/0) 1.45 eV, (0/−1) 0.63 eV and (−1/−3) 0.24 eV below HSE06's conduction-band bottom. Not all of that study's levels are settled.", "At a charge of 0, it has 5 O at 1.97 to 2.21 Å, where Ba had 12 O at 2.75 to 2.96 Å (of which 7 O are now 3.20 to 3.97 Å away), and lies 1.0 Å off the site. At a charge of −1, with one unpaired electron and 78% of the atoms' spin on one Ru, it has 4 O at 2.02 to 2.12 Å, where Ba had 12 O at 2.75 to 2.96 Å (of which 8 O are now 3.23 to 4.22 Å away), and lies 1.7 Å off the site. At a charge of −3, with one unpaired electron and 82% of the atoms' spin on one Ti, it has 4 O at 2.06 to 2.12 Å and 1 Ti at 2.45 Å, where Ba had 12 O at 2.75 to 2.96 Å (of which 8 O are now 3.29 to 4.42 Å away), and lies 1.8 Å off the site.", "The defect's own relaxation in DD-RSH-CAM gained 0.80 eV at +6, 0.63 eV at +5, 0.48 eV at +4, 0.41 eV at +3, 0.28 eV at +2, 0.15 eV at +1, 0.15 eV at 0, 0.53 eV at −1, 0.54 eV at −2 and 1.15 eV at −3.", "At a charge of +2 the defect can capture an electron from the conduction-band bottom, which frees 2.86 eV. The atoms then move, by 3.5 amu^½ Å in mass-weighted distance, and give 1.06 eV to phonons, so the emission peaks at 1.80 eV. Of that relaxation, 0.36 eV is the correction for the cell's size, mostly for the ions' polarisation beyond it. The motion and its forces are only those within the cell. By the forces that set off that motion, the phonons' mean energy is 71 meV, and so the Huang–Rhys factor is 15. That makes the band 0.64 eV wide at half its height in the cold, and 0.69 eV at 300 K. The two states' parabolas cross 0.76 eV up, which is the classical barrier to capture without light. Any error in DD-RSH-CAM's gap passes into these energies. The two charges' structures weren't found in matching places and orientations, and copies that are alike in the crystal can differ in energy in this supercell at its one k-point. So the final state was relaxed again from its copy nearest the initial structure, and ended 0.06 eV higher. The forces lead towards that copy, so the relaxation and distance above are to it. Stiff modes rule the phonons' mean energy, so the Huang–Rhys factor is a lower bound. This isn't the light of a transition within Ru's own d or f shells, which wasn't calculated. This hybrid's light, as it's calculated here, wasn't checked against measurement.", "Where Ru has a partly filled d or f shell, its levels are less sure, since its starting structures and spins come from semilocal functionals, and a hybrid too can misplace such a shell. At a charge of +6 the correction for the cell's size is 0.4 eV. It takes the charge as a point, and hasn't been tested here at so high a charge, so what rests on that state is less sure than usual. The search stops at a charge of +6, though the defect may have more electrons to lose. So a level may be missing where the Fermi level is low.", "The search can miss holes that are trapped on separate anions, and the hybrid was given a further start for them only where its notes say so, on one choice of atoms. So a state with several holes may lie lower than any here, by some tenths of an eV or more, which would move or add levels on the valence band's side."]}, "run_times": ["HSE06 single point, with a search for lower states, in our DFT code, 2 runs (60 atoms): 247 to 1,498 s each on 8 vCPUs (AMD EPYC, Intel Xeon).", "HSE06 relaxation, with a search for lower states, in our DFT code, 14 runs (60 atoms): 240 to 2,838 s each on 8 vCPUs (AMD EPYC, Intel Xeon).", "HSE06 band edges of the host in our DFT code (5 atoms): 7 s on 16 vCPUs (AMD EPYC).", "HSE06 relaxation of the host's own cell in our DFT code (5 atoms): 13 s on 8 vCPUs (AMD EPYC).", "HSE06 band edges of the host in our DFT code (5 atoms): 16 s on 8 vCPUs (Intel Xeon).", "DD-RSH-CAM single point, with a search for lower states, in our DFT code, 2 runs (60 atoms): 341 to 1,243 s each on 8 vCPUs (AMD EPYC, Intel Xeon).", "DD-RSH-CAM relaxation, with a search for lower states, in our DFT code, 15 runs (60 atoms): 403 to 16,383 s each on 8 vCPUs (AMD EPYC, Intel Xeon).", "DD-RSH-CAM band edges of the host in our DFT code (5 atoms): 13 s on 16 vCPUs (AMD EPYC).", "DD-RSH-CAM relaxation of the host's own cell in our DFT code (5 atoms): 23 s on 8 vCPUs (AMD EPYC).", "DD-RSH-CAM band edges of the host in our DFT code (5 atoms): 83 s on 8 vCPUs (Intel Xeon).", "HSE06 single point of a reference in our DFT code, 2 runs (1 to 2 atoms): 19 to 45 s each on 8 vCPUs (AMD EPYC).", "r²SCAN single point, with a search for lower states, in our DFT code, 8 runs (60 atoms): 25 to 146 s each on 8 vCPUs (AMD EPYC, Intel Xeon).", "r²SCAN single point of a reference in our DFT code, 2 runs (1 to 2 atoms): 2 to 10 s each on 8 vCPUs (AMD EPYC).", "G₀W₀ of the host in our DFT code (5 atoms): 6 s on 16 vCPUs (AMD EPYC).", "G₀W₀ of a doped supercell in our DFT code, 3 runs (60 atoms): 67 to 214 s each on 16 vCPUs (AMD EPYC, Intel Xeon)."]}